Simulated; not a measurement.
{"film": "amorphous InGaZnO₄", "defect": "one added F", "series": "Added F atoms in amorphous InGaZnO₄, from site to site", "method": "Plane-wave PAW DFT in our DFT code, at the one k-point (¼, ¼, ¼) and at the film's own fixed lattice. r²SCAN found the structures, with the middle of a smooth cutoff at 330 eV in the searches and then at 540 eV. HSE06, DD-PBE0 and HISS are single points at those structures, at 510 eV. DD-PBE0 has 1/ε∞ = 0.276 of exact exchange, by the film's calculated ε∞, and HISS is a double range-separated hybrid. An even number of electrons was relaxed without spin, and then tested for a lower magnetic state in r²SCAN, but not in the hybrids. \"HSE06, relaxed\" is no single point, but has each structure converged again in HSE06. At each charge DFT relaxed starting structures about the site. Where a first round of those gave a form of the wanted sort, with an even number of electrons, a learned potential proposed more. The lowest form of that sort was taken, which needn't be the lowest in the cell. Where hops were searched, it then settled, step by step, into any lower minimum that it reaches with its charge kept, either over less than 0.2 eV or, if that minimum is no hop away, by a way no higher than its lowest hop. The film wasn't annealed about it. Only the ion F⁻ was searched, between the film's atoms or in the place of an O that it pushes out. The first starts lay within about 3.5 Å of the chosen O, and were followed wherever they relaxed to. A formation energy has the Fermi level at the same method's conduction edge, counts F from ½F₂ at rest, and has Kumagai and Oba's correction for a charge's images. The edges are from a 2×2×2 mesh through Γ. Electrons that spread over more than a quarter of the atoms are the band's, and give no value. Atoms' charges and spins, lengths and harmonic wavenumbers are r²SCAN's, the last with all but the defect's own atoms held. A free energy adds the ideal gases, those atoms' modes and an O₂'s spin states, less the chosen O's three modes for each O of the film that those atoms include or replace, and no other change in the film's vibrations or edges. To see whether the glass itself had relaxed, each of r²SCAN's forms was undone and relaxed, which can miss a gain. A form one hop away wasn't, and may include one. It's the end of a hop that was recorded, and others may end lower. In, Ga and Zn count as bonded to O, F or N within 2.65, 2.35 and 2.5 Å, and to Cl within 0.35 more. Two anions are bonded within 2.1 Å, or 2.3 with Cl. A metal's count of O leaves out an added O₂. Its bond to O is broken or made if it passes that length by 0.15 Å on both sides. Coordinates are in Å from the middle of the defect's anions, or from the O that has most of a lone hole, as are a form's distances to the chosen site and to other forms. The film's change leaves out any atom that is added or taken out, with its bonds.", "film's_making": "The film is modelled by 8 cubic, periodic and stoichiometric cells of 168 atoms, with no surface and no hydrogen of their own. A learned potential cooled each from a melt, at 10 K/ps from 1,900 to 700 K, at no pressure. r²SCAN relaxed the cells to zero pressure, though a cube keeps a shear stress of about 1 GPa, and aged them: it put a vacancy (neutral, and +2) or a proton at each O, or a hydride beside each metal atom, relaxed, undid that and relaxed again, and kept any form that was over 0.04 eV lower with no O–O or metal–metal bond. A wider search can still find lower ones. A sputtered or ALD film isn't made so, and its structure may differ.", "known_errors": "At 30 sites of ten such defects in three compositions, r²SCAN's search was repeated with up to twice the starts and other random shakes. Of their 55 forms, 51 kept their energy within 0.05 eV. The other four differed by 0.3 to 0.5 eV (20 to 35% of r²SCAN's mean gap), two each way, so a search can miss a lower form. In cells four times as large, relaxed again in r²SCAN at the lower cutoff and with no new search, 55 formation energies moved by 0.13 eV, and 39 levels by 0.12 (root mean squares; both about 9% of that gap). Those of charged added O, of two holes and of two trapped electrons moved by up to 0.5. At the same structures, 16 r²SCAN levels differed in VASP by 0.04 eV, and 47 formation energies by 0.08 (root mean squares; 3 and 6% of that gap).", "lab_check": "No energy or level of this defect in an amorphous film was compared with a measurement, so those and their trends with composition are unchecked. In crystals, the enthalpies of making ZnF₂ and GaF₃ from their metals' oxides and F₂, with O₂ given off, were compared with measured ones, at 298 K and with r²SCAN's harmonic modes. HSE06's were 2.5% off (0.05 eV for each F; a root mean square), within our bar of 0.2 eV, r²SCAN's and DD-PBE0's 3%, and HISS's 6%. HSE06's gap of amorphous InGaZnO₄ is 21% under measured ones, and DD-PBE0's and HISS's are 8 to 9% over.", "cell": {"atoms": "In24 Ga24 Zn24 O96", "side_Å": 12.75, "film's_density_g/cm³": 5.84}, "site": "cell 6, site 119, an O that was chosen at random, apart from its cell's others", "cell's_gap_eV": {"r²SCAN": 1.39, "HSE06": 2.47, "DD-PBE0": 3.43, "HISS": 3.43, "HSE06, relaxed": 2.52}, "calculated_static_permittivity_in_the_correction": 13.1, "charges": [{"charge": "−1", "starting_structures": "45", "it_is": "a fluoride ion", "its_anions": [{"atom": "F", "its_metals_(and_how_many_O_each_has)": "Ga at 1.88 Å (5 O), In at 2.49 Å (6 O), In at 2.56 Å (6 O)", "Bader_charge_e": -0.81}], "from_the_chosen_site_Å": 5.18, "film's_change": {"furthest_move": "O by 0.33 Å", "bonds_made": "1 In–O"}, "atoms_within_3.5_Å_xyz": "F 0.00 0.00 0.00; Ga -1.65 -0.43 0.78; O 1.90 1.04 -1.06; In -0.27 1.48 -1.98; In 1.71 -1.01 -1.63; O -2.34 0.57 -1.01; O -0.55 -1.77 1.87; O -1.27 1.00 2.11; O -0.13 -0.57 -2.60; O -1.85 -2.09 -0.20; O 1.45 -2.61 -0.30; Ga -0.25 -3.01 0.34; O -0.24 3.05 -0.56; Zn -0.23 -0.32 3.11; In -0.14 2.72 1.58; In -2.08 -1.43 -2.15; In 3.09 1.36 0.59", "its_own_atoms'_wavenumbers_cm⁻¹": [485, 247, 196], "formation_energy_eV": {"r²SCAN": -2.89, "HSE06": -2.82, "DD-PBE0": -3.28, "HISS": -3.5, "HSE06, relaxed": -2.89}, "of_which_the_images'_correction_in_r²SCAN_eV": 0.11, "to_add_for_a_free_energy_eV": {"against": "1 bar of F₂", "100 °C": 0.33, "250 °C": 0.45}}], "note_on_the_runs": "A run of rough relaxations has up to four, with the time of all and the steps of the longest.", "run_times": ["rough r²SCAN relaxations of a search, in our DFT code, 14 runs (168 to 169 atoms): 53 to 1,753 s each on 4 vCPUs (AMD EPYC, Intel Xeon).", "relaxations with a learned potential, and not DFT (169 atoms): 6 s on one shared H100.", "r²SCAN relaxation and single point, in our DFT code (169 atoms): 381 s on 8 vCPUs (Intel Xeon).", "single points in HSE06, DD-PBE0, HISS, with the search for lower states, in our DFT code (169 atoms): 48 s on one H100.", "HSE06 relaxation and single point, in our DFT code (169 atoms): 24 s on one H100.", "r²SCAN force constants by finite differences, in our DFT code, 2 runs (168 to 169 atoms): 231 to 429 s each on 8 vCPUs (AMD EPYC, Intel Xeon).", "the molecule F₂ in each method, with its modes, in our DFT code (2 atoms): 120 s on 8 vCPUs (AMD EPYC).", "r²SCAN relaxation and single point, in our DFT code (168 atoms): 17 s on one H100.", "single points in HSE06, DD-PBE0, HISS, with the search for lower states, in our DFT code (168 atoms): 39 s on one H200.", "HSE06 relaxation and single point, in our DFT code (168 atoms): 20 s on one H200.", "single points in r²SCAN, HSE06, DD-PBE0, HISS, with the search for lower states, in our DFT code (168 atoms): 146 s on one H100.", "single points in HSE06, with the search for lower states, in our DFT code (168 atoms): 40 s on one H100."]}